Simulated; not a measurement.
{"formula": "LiBr", "space_group": "Fm-3m", "property": "the electronic and static permittivities, Born charges and optical vibrations at Γ", "method": {"name": "the dielectric response, starting from the crystal as relaxed in PBE", "program": "our DFT code", "run_in": "PBE", "as_run": ["Our DFT code calculated the response to a field and the vibrations at Γ by perturbation theory in PBE, for the relaxed crystal."], "by_quantity": ["birefringence: PBE, of the electrons alone, at long wavelengths; in size", "refractive index: PBE, of the electrons alone, at long wavelengths"], "in_general": "Perturbation theory gives the electronic permittivity and, except in most magnets, the Born charges. Where it can't take the ground state's functional, another stands in. Harmonic vibrations give the ions' part. Against measurements, r²SCAN's electronic permittivity was typically 5% off (HSE06's 2%), at worst 31% high or 66% low, and the top frequency 3%. Across 120 crystals, r²SCAN's static permittivity was typically 4% off below 20, and 21% above. Our DFT code gives the electrons' response and force constants. A repeat uses VASP. Our own scripts take slopes where runs give only forces or Berry phases, impose symmetry and sum rules, find the modes, and apply Gonze and Lee's formulas."}, "notes": ["Our DFT code calculated the response to a field and the vibrations at Γ by perturbation theory in PBE, for the relaxed crystal."], "values": {"electronic_permittivity": 3.41, "static_permittivity": 17.7, "refractive_index": 1.848, "birefringence": 0, "lowest_optical_vibration_at_Γ_in_cm⁻¹": 141, "highest_vibration_at_Γ_without_the_longitudinal_shift_in_cm⁻¹": 141, "highest_vibration_at_Γ_with_the_longitudinal_shift_in_cm⁻¹": 321}, "structure": {"cell": {"a": 5.51}, "sites": [["Li", "4a", 0, 0, 0], ["Br", "4b", 0.5, 0.5, 0.5]], "relaxed_in": "PBE", "starting_structure": "a measured one from the Crystallography Open Database"}, "notes_on_the_results": {"notes": ["Electronic permittivity ε∞, with the ions held: 3.41. Well below the gap and above the vibrations, the mean gives a refractive index of 1.848.", "Born charges in e, as means over directions: Li +1.24, Br −1.24.", "Static permittivity, with the ions free and the cell held: 17.7. The ions' part comes from the vibration at 141 cm⁻¹, whose kinetic energy is 92% Li.", "Optical vibrations at Γ, without the longitudinal shift, in cm⁻¹: 141* (×3). Those marked * are infrared-active. With the field that a long polar wave brings, the highest frequency in any direction is 321 cm⁻¹."]}, "run_times": {"this_calculation": ["Our DFT code, PBE DFPT Γ-point phonons, permittivity and Born charges with their ground state (2 atoms, 6×6×6 k-mesh, 6×6×6 k-mesh for the field's response in a reduced basis): 9 s on 4 vCPUs (Intel Xeon)."]}}